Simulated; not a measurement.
{"formula": "CrF2", "space_group": "P2_1/c", "property": "relaxed structure and ground state", "method": {"name": "rVV10", "program": "VASP 6.6.1", "in_general": "The crystal is relaxed with density functional theory in VASP, a plane-wave PAW code, using rVV10, a nonlocal van der Waals functional, with spin. DFT starts from a learned potential's guess (PET-MAD or PET-OMat) where that lies near the starting structure, and from the starting structure too where the guess goes far. A few collinear magnetic orders are tried wherever a moment survives, and the relaxation keeps the starting symmetry unless such an order lowers it. All this is at 0 K, for perfectly ordered crystals, without zero-point energy, spin–orbit coupling or a Hubbard U. VASP gives the energies, forces and stresses, and our own optimiser moves the atoms and the cell, with the stress corrected for the finite cutoff.", "caveats": ["This functional's exchange is a GGA's, which makes a magnetic insulator's gap far too narrow, or closes it. In our test rev-vdW-DF2 gave NiCl₂ 1.0 eV, where HSE06 gave 4.2."]}, "notes": ["This functional's exchange is a GGA's, which makes a magnetic insulator's gap far too narrow, or closes it. In our test rev-vdW-DF2 gave NiCl₂ 1.0 eV, where HSE06 gave 4.2."], "structure": {"cell": {"a": 3.651, "b": 4.639, "c": 5.52, "beta": 121.35}, "sites": [["Cr", "2a", 0, 0, 0], ["F", "4e", 0.2471, 0.1969, 0.7953]], "relaxed_in": "rVV10", "starting_structure": "a measured one from the Crystallography Open Database", "before_relaxation": {"space_group": "P2_1/c", "cell": {"a": 3.505, "b": 4.718, "c": 5.561, "beta": 122.27}, "sites": [["Cr", "2a", 0, 0, 0], ["F", "4e", 0.253, 0.203, 0.797]]}}, "values": {"volume_Å3_per_atom": 13.31, "density_g_per_cm3": 3.74, "formation_energy_eV_per_atom": -2.333, "band_gap_eV": 1.23, "least_direct_gap_eV": 1.33, "magnetic_order": "antiferromagnetic", "net_spin_moment_μB_per_formula_unit": 0.0, "largest_atomic_spin_moment_μB": 2.99}, "measured": ["Measured at an unlisted temperature: a = 3.505 Å, b = 4.718 Å, c = 5.561 Å and β = 122.27° (Wyckoff, Crystal Structures, volume 1, 1963; COD 9009095). The relaxed volume is 2.7% larger. In the measured cell, the relaxed fractional coordinates put every atom within 0.04 Å of its measured place."], "notes_on_the_results": {"notes": ["Relaxed CrF₂: space group P2_1/c, 6 atoms in the primitive cell, 13.31 Å³ per atom, 3.74 g/cm³", "Neighbours: Cr has 6 F (2 at 1.98, 2 at 2.00 and 2 at 2.54 Å) [CrF₆ octahedron, uneven bonds, angles 73 to 107°]. F has 3 Cr (1 at 1.98, 1 at 2.00 and 1 at 2.54 Å, the nearest two 130° apart). The shortest Cr–Cr distance is 3.61 Å.", "The strongest bonds, judged by their lengths, form layers, but the longer bonds between those, of which the shortest is Cr–F at 2.54 Å, add up to enough for the network to count as three-dimensional. They wouldn't if all were about 0.1 Å longer, so calling it three-dimensional says little about how firmly the layers hold.", "Formation energy: −2.333 eV per atom, from antiferromagnetic bcc Cr (space group Im-3m) and F₂ molecules.", "Magnetism: antiferromagnetic, with no net moment. Spins are opposed in all of the Cr–Cr pairs at 3.61 Å and in none at 3.65 Å. The spins form alternating (001) layers, 2.4 Å apart. The moments within atomic spheres, whose radii are about 0.4 of each atom's shortest bond and so grow with it, are Cr ±2.99 μB.", "This is the lowest state found from ten collinear starts. On the structure relaxed from parallel spins, rougher runs with fewer k-points give the states these energies in meV per Cr, by the share of Cr–Cr pairs that are opposed: this order (2/3 at 3.62 Å, all at 3.97 Å and none at 4.68 Å), −13.3; 1/3 at 3.62 Å, half at 3.97 Å and none at 4.68 Å, −7.2; 1/3 at 3.62 Å, half at 3.97 Å and all at 4.68 Å, −7.2; all at 3.62 Å, none at 3.97 Å and none at 4.68 Å, −6.2; parallel, 0. With each relaxed and with the full k-points, this state lies 15.8 meV per Cr below parallel spins. The list leaves out further states, from −2.6 up.", "Band gap (rVV10): 1.23 eV, indirect, from the zone-boundary point k = (0, 0, 0.5) to a point near k = (0.14, 0.4, −0.52). The least direct gap is 1.33 eV, at a point near k = (0.12, 0.36, −0.47). Here k is in the reciprocal axes of the conventional cell."]}, "run_times": {"this_calculation": ["VASP, rVV10 single point, 15 runs (spin-polarised): from 41 s (6 atoms, 60 k-points, light settings) to 1.9 min (12 atoms, 56 k-points, light settings) on 16 vCPUs, summing to 19 min.", "The learned potential PET-OMat, finite-difference Hessian to precondition DFT's relaxation, 4 runs (6 atoms): 7 to 10 s each on 4 vCPUs (AMD EPYC), summing to 34 s.", "VASP, rVV10 relaxation, 4 runs (6 atoms, spin-polarised): from 3.1 min (60 k-points, 4 steps) to 5.7 min (224 k-points, 3 steps) on 16 vCPUs, summing to 18 min.", "VASP, rVV10 single point with band energies (6 atoms, 224 k-points, bands at 503 k-points, spin-polarised): 3.5 min on 16 vCPUs (Intel Xeon).", "Together these used 11 vCPU-hours."]}}